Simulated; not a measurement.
{"formula": "BaGeO3", "space_group": "P2_12_12_1", "property": "Seebeck coefficient against doping and temperature", "of": {"carriers": "holes"}, "method": {"name": "Boltzmann equation at a constant relaxation time, on HSE06's bands with spin–orbit coupling, as our own script fitted them to its levels and r²SCAN's", "program": "The DFT code and BoltzTraP2 26.3.1", "known_error": "In our only tests with gaps over 1 eV in r²SCAN, on three oxides and TiCoSb, whose gaps reach 2.2 eV, it fell short of all 14 measured coefficients, typically by a third. Our checks add no k-points between the lines that a note describes, so a value can occasionally be off by several times what they show, above all where many bands cross near an edge, as in a supercell."}, "notes": ["Each mass is that of one parabolic band with as many holes and the same conductivity or Seebeck coefficient.", "The values without an axis are for grains of all orientations side by side.", "While one sign of carrier conducts, the coefficient depends on how the relaxation time changes with energy, and not on its length. The second set of values has scattering in proportion to the density of states, which in doped crystals missed measurements by more, nearly always falling short, and sometimes had the wrong sign.", "Doping only moves the Fermi level in the static crystal's bands, which is crude at 10²¹ per cm³. Phonon drag and polarons are left out, and whether the crystal can be so doped or so heated isn't calculated.", "The remaining notes are on the crystal's structure and ground state.", "A real form can lie above another if it is made at high pressure or temperature. DFT can also misrank two forms, as r²SCAN puts rutile above anatase, and hcp Co above bcc.", "The gap in r²SCAN is typically 20 to 30% too narrow, by our tests."], "caution": "Some of these results are doubtful; see the notes after them.", "structure": {"cell": {"a": 4.625, "b": 5.733, "c": 12.88}, "sites": [["Ba", "4a", 0.2239, 0.1832, 0.3606], ["Ge", "4a", 0.1745, 0.8072, 0.5761], ["O", "4a", 0.2096, 0.2864, 0.9491], ["O", "4a", 0.2371, 0.1025, 0.5884], ["O", "4a", 0.2446, 0.6154, 0.6757]], "relaxed_in": "r²SCAN", "starting_structure": "a calculated one from the Materials Project"}, "values": {"net_doping_per_cm3": [1e+18, 1e+19, 1e+20, 1e+21], "seebeck_coefficient_microvolt_per_K": {"300 K": [792, 594, 396, 204], "600 K": [856, 658, 460, 262], "900 K": [886, 688, 490, 291]}, "seebeck_coefficient_with_scattering_by_density_of_states_microvolt_per_K": {"300 K": [734, 536, 339, 150], "600 K": [819, 621, 423, 227], "900 K": [866, 667, 469, 272]}, "seebeck_coefficient_by_axis_microvolt_per_K": {"a": {"300 K": [802, 604, 406, 216], "600 K": [866, 668, 470, 272], "900 K": [894, 695, 497, 298]}, "b": {"300 K": [790, 592, 394, 199], "600 K": [844, 646, 448, 249], "900 K": [871, 673, 474, 275]}, "c": {"300 K": [781, 583, 385, 196], "600 K": [859, 661, 463, 266], "900 K": [899, 701, 502, 305]}}, "conductivity_over_relaxation_time_1e18_per_ohm_m_s": {"300 K": [0.004, 0.04, 0.39, 3.7], "600 K": [0.0027, 0.027, 0.27, 2.6], "900 K": [0.002, 0.02, 0.2, 1.9]}, "conductivity_over_relaxation_time_by_axis_1e18_per_ohm_m_s": {"a": {"300 K": [0.0043, 0.043, 0.43, 4.2], "600 K": [0.0032, 0.032, 0.32, 3.1], "900 K": [0.0025, 0.025, 0.25, 2.4]}, "b": {"300 K": [0.005, 0.05, 0.49, 4.7], "600 K": [0.0032, 0.032, 0.32, 3.0], "900 K": [0.0022, 0.022, 0.22, 2.1]}, "c": {"300 K": [0.0026, 0.026, 0.25, 2.3], "600 K": [0.0017, 0.017, 0.17, 1.6], "900 K": [0.0013, 0.013, 0.13, 1.3]}}, "fermi_level_below_the_valence_band_top_eV": {"300 K": [-0.18, -0.12, -0.06, 0.01], "600 K": [-0.41, -0.29, -0.17, -0.05], "900 K": [-0.67, -0.49, -0.31, -0.13]}, "conductivity_mass_in_electron_masses": {"300 K": [7.1, 7.1, 7.2, 7.5], "600 K": [10, 10, 10, 11], "900 K": [14, 14, 14, 15]}, "seebeck_mass_in_electron_masses": {"300 K": [10, 10, 10, 10], "600 K": [8.3, 8.3, 8.3, 8.0], "900 K": [7.0, 7.0, 7.0, 6.8]}, "highest_power_factor_over_relaxation_time_1e10_W_per_m_K2_s": {"300 K": 16, "600 K": 18, "900 K": 16}, "doping_at_that_power_factor_per_cm3": {"300 K": 1e+21, "600 K": 1e+21, "900 K": 1e+21}, "seebeck_coefficient_at_that_power_factor_microvolt_per_K": {"300 K": 204, "600 K": 262, "900 K": 291}, "gap_of_these_bands_eV": 5.48}, "ground_state": {"method": "r²SCAN", "program": "dft", "energy_above_hull_meV_per_atom": 15, "magnetic_order": "none"}, "notes_on_the_results": {"notes": ["The holes are so heavy that they may hop rather than move in bands, which the calculation assumes.", "The bands are r²SCAN's, corrected by a fit to HSE06's own levels at 38 k-points. Near the edges the fit misses a point that is left out of it by about 2 meV, on average.", "The bands have a gap of 5.48 eV, against a gap of 4.38 eV in r²SCAN with spin–orbit coupling.", "The sums count the calculated bands' states within 1.2 eV of the band edges, with BoltzTraP2's limit on the Fermi function's argument (fd._FD_XMAX) set to 60. For the second set, our script finds the mean squared velocity at each energy in bins of 0.005 meV, on up to eight randomly shifted k-meshes.", "BoltzTraP2 interpolated the bands from 549 k-points that symmetry leaves distinct, and misses further points near the edges by about 1 meV. The crystal's lattice planes lie up to 12.9 Å apart, so each k-point near a band edge was put on a line of 16 across the zone, at right angles to those planes. As a check, the sums were repeated with lines of half as many, and with a Fourier series that is smoother from one line to the next, each time with other random shifts. That changes the given tables of Seebeck coefficients and conductivities by 5% or less, with a coefficient's size taken as at least 86 μV/K and at most 500.", "The highest power factor is sought among the dopings of 10¹⁷ to 10²¹ per cm³ that give the coefficient the carriers' own sign, and leave the Fermi level within 0.5 eV of the gap. At 300, 600 and 900 K it is still rising at one of those limits.", "The remaining notes are on the crystal's structure and ground state.", "The crystal lies 15 meV per atom above another structure of this formula, one from OQMD in space group C2/c."]}, "run_times": {"this_property": ["r²SCAN+SOC single point with band energies, 9 runs (20 atoms, 24 k-points): from 82 s (bands at 8 k-points) to 12 min (bands at 87 k-points) on 16 vCPUs, summing to 43 min.", "Gaussian-process model of a hybrid's correction to the bands, 3 runs: 2 s each on 4 vCPUs (AMD EPYC), summing to 6 s.", "HSE06+SOC single point with band energies, 4 runs (20 atoms, 18 k-points, light settings): from 5.6 min (bands at 6 k-points) to 13 min (bands at 9 k-points) on 32 vCPUs (AMD EPYC), summing to 35 min.", "BoltzTraP2, band interpolation and Boltzmann transport, 3 runs (20 atoms, 40 bands): from 57 s to 80 s (both of those: 549 irreducible k-points) on 4 vCPUs (AMD EPYC), summing to 3.4 min.", "Together these used 30 vCPU-hours."]}}